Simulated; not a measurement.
{"formula": "Y3AgIn2", "space_group": "P-3m1", "property": "electric field gradients and quadrupole couplings", "method": {"name": "r²SCAN", "program": "dft", "known_error": "In our tests on 74 crystals, 83 quadrupole couplings of various elements lay typically 10% from the measured ones, and within 25% four times in five, though small ones can be far off."}, "notes": ["The gradients are for atoms at rest. Vzz is the tensor's principal value of largest size. A coupling is the size of eQVzz/h, for the isotope's tabulated quadrupole moment Q (Stone, IAEA, INDC(NDS)-0833, 2021). A site's number counts its element's sites in the structure's order.", "Spin–orbit coupling is left out, which can move the gradients at and beside In. In our tests it moved some heavy elements' by next to nothing, and Bi's in Bi₂Se₃ by over half."], "caution": "Some of these results are doubtful; see the notes after them.", "structure": {"cell": {"a": 5.263, "c": 12.913}, "sites": [["Y", "2c", 0, 0, 0.2462], ["Y", "2d", "1/3", "2/3", 0.0823], ["Y", "2d", "1/3", "2/3", 0.5867], ["Ag", "2d", "1/3", "2/3", 0.8287], ["In", "1a", 0, 0, 0], ["In", "1b", 0, 0, 0.5], ["In", "2d", "1/3", "2/3", 0.3279]], "relaxed_in": "r²SCAN", "starting_structure": "a calculated one from the Alexandria database"}, "values": {"sites": {"Y1": {"Vzz_1e21_V_per_m2": 0.48, "asymmetry": 0.0}, "Y2": {"Vzz_1e21_V_per_m2": 0.69, "asymmetry": 0.0}, "Y3": {"Vzz_1e21_V_per_m2": -0.91, "asymmetry": 0.0}, "Ag": {"Vzz_1e21_V_per_m2": 0.52, "asymmetry": 0.0}, "In1": {"Vzz_1e21_V_per_m2": -0.09, "asymmetry": 0.0, "Vzz_axis": "along c (towards a neighbouring Y)", "isotope": "115In", "quadrupole_coupling_size_MHz": 1.76, "highest_NQR_line_MHz": 0.293}, "In2": {"Vzz_1e21_V_per_m2": -1.62, "asymmetry": 0.0, "Vzz_axis": "along c (towards a neighbouring Y)", "isotope": "115In", "quadrupole_coupling_size_MHz": 30.2, "highest_NQR_line_MHz": 5.04}, "In3": {"Vzz_1e21_V_per_m2": 1.8, "asymmetry": 0.0, "Vzz_axis": "along c (towards a neighbouring Y)", "isotope": "115In", "quadrupole_coupling_size_MHz": 33.5, "highest_NQR_line_MHz": 5.59}}}, "ground_state": {"method": "r²SCAN", "program": "dft", "energy_above_hull_meV_per_atom": 13, "magnetic_order": "none"}, "notes_on_the_results": {"notes": ["At In1, a coarser mesh of k-points changes the gradient by 27%.", "At In2, a coarser mesh of k-points changes the gradient by 6%.", "By Löwdin's projections, In1's p orbital along the axis of Vzz holds 0.96 electrons, and the two across it 0.97 each on average; In2's p orbital along the axis of Vzz holds 0.81 electrons, and the two across it 0.79 each on average; In3's p orbital along the axis of Vzz holds 0.86 electrons, and the two across it 0.89 each on average. These counts move charge from anions to cations, so they compare only between sites with like neighbours, and to about 0.03 electron. In our tests an imbalance of under 0.2 electron followed the gradient poorly.", "At Y1, Y2, Y3 and Ag, a coarser mesh of k-points may change the gradient by up to a quarter, or by 0.04 × 10²¹ V/m² where it is small."]}, "run_times": {"this_property": ["r²SCAN single point with electric field gradients, 2 runs (12 atoms): 13 s (400 k-points) and 20 s (576 k-points) on 16 vCPUs (Intel Xeon).", "r²SCAN single point (12 atoms, 400 k-points): 28 s on 16 vCPUs (Intel Xeon).", "Together these used 16 vCPU-minutes."]}}